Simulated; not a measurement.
{"formula": "C4H3KN2O4", "space_group": "C2/c", "property": "Bader charges", "method": {"name": "r²SCAN+rVV10, with Bader's analysis of the density", "program": "our DFT code", "known_error": "In our tests on over 100 crystals, our DFT code's and VASP's mean charges of an element differed by 0.01 e in the median, and by about 0.3 e at most, in perchlorates, where our DFT code's match a calculation with all the electrons."}, "notes": ["Sites are numbered by element in the order of the structure's list, and are given only where an element's atoms differ by 0.05 e or more.", "A Bader charge is not an oxidation state: in a salt it's usually smaller, and in an alloy it also counts how the atoms share the space.", "Our own script averages the atoms' charges, and gives any maximum of the density on a bond between two like atoms of a non-metal or metalloid to those atoms.", "The remaining notes are on the crystal's structure and ground state.", "The gap in r²SCAN+rVV10 is typically 20 to 30% too narrow, by our tests."], "structure": {"cell": {"a": 8.478, "b": 13.362, "c": 11.127, "beta": 99.66}, "sites": [["K", "8f", 0.1379, 0.0931, 0.4389], ["C", "8f", 0.1326, 0.2793, 0.8717], ["C", "8f", 0.1696, 0.1746, 0.8638], ["C", "8f", 0.1894, 0.3497, 0.1964], ["C", "8f", 0.2175, 0.3646, 0.8423], ["O", "8f", 0.091, 0.1083, 0.904], ["O", "8f", 0.1099, 0.2685, 0.5482], ["O", "8f", 0.13, 0.4467, 0.872], ["O", "8f", 0.1594, 0.1214, 0.1987], ["N", "8f", 0.0009, 0.3172, 0.9155], ["N", "8f", -0.0059, 0.4144, 0.9157], ["H", "8f", 0.0846, 0.3058, 0.1571], ["H", "8f", 0.1631, 0.4293, 0.1885], ["H", "8f", 0.2169, 0.328, 0.2925]], "relaxed_in": "r²SCAN+rVV10", "starting_structure": "a measured one from the Crystallography Open Database"}, "values": {"mean_charges_e": {"K": 0.9, "C": 0.69, "O": -0.96, "N": -0.02, "H": 0.07}, "charges_of_unlike_sites_e": {"C1": 0.32, "C2": 1.04, "C3": -0.07, "C4": 1.48, "O1": -1.22, "O2": -0.6, "O3": -0.74, "O4": -1.26, "N1": -0.12, "N2": 0.07}, "mean_basin_volumes_Å3": {"K": 20.2, "C": 7.6, "O": 16.2, "N": 9.9, "H": 6.4}}, "ground_state": {"method": "r²SCAN+rVV10", "program": "our DFT code", "energy_above_hull_meV_per_atom": 446, "magnetic_order": "none"}, "run_times": {"this_property": ["Our DFT code, r²SCAN+rVV10 single point with Bader charges (56 atoms, 75 k-points): 34 s on 16 vCPUs (AMD EPYC)."]}}